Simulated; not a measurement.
{"formula": "CsLiCN2", "space_group": "P2/c", "property": "point defect", "of": {"defect": "Ni on Li's site"}, "method": {"name": "r²SCAN supercell at one k-point, searched from several starting structures in PBEsol, corrected for its size, and set against HSE06's band edges", "program": "VASP 6.6.1, with our DFT code for the band edges and the permittivity, and pydefect 0.10.1 for the correction", "known_error": "Twenty-nine levels of Ti to Cu, nearly all in tetrahedral semiconductors, were 0.2 eV from measured ones on average, but both in gaps of over 3.5 eV were 0.8 too high; formation energies were 0.5 eV off for Schottky and Frenkel pairs, nearly all in halides, and a like calculation of neutral oxygen vacancies was 0.8 eV off."}, "notes": ["Charges from +3 to −3 were calculated, in a supercell of 60 atoms whose images lie 10.2 Å apart. There, at one mean-value k-point, away from Γ, VASP relaxed 30 defect structures with PBEsol, and then, with r²SCAN, the best at each charge that the defect held. A relaxation stops, often at its first step in the second functional, once it is predicted to gain under 4 meV more in the first or 8 meV in the second, and that gain is counted. One that runs out of steps may have up to 50 meV left. The size correction (after Kumagai and Oba) uses a static permittivity of 9 to 49 by axis.", "Only the nearest neighbours are listed, so longer bonds may be left out.", "The remaining notes are on the crystal's structure and ground state.", "The gap in r²SCAN is typically 20 to 30% too narrow, by our tests."], "caution": "Some of these results are doubtful; see the notes after them.", "values": {"stable_charges": null, "transition_levels": null, "formation_energy_with_fermi_level_at_valence_band_top_eV": null, "formation_energy_with_fermi_level_in_mid_gap_eV": null}, "structure": {"cell": {"a": 6.224, "b": 4.709, "c": 5.969, "beta": 112.86}, "sites": [["Cs", "2e", 0, 0.2414, 0.25], ["Li", "2f", 0.5, 0.9938, 0.25], ["C", "2b", 0.5, 0.5, 0], ["N", "4g", 0.377, 0.2849, 0.9515]], "relaxed_in": "r²SCAN", "starting_structure": "a calculated one from the Alexandria database"}, "ground_state": {"method": "r²SCAN", "program": "our DFT code", "energy_above_hull_meV_per_atom": 51, "magnetic_order": "none"}, "notes_on_the_results": {"notes": ["The band edges are HSE06's, by our DFT code, 4.0 eV apart. Aligned by the mean electrostatic potential, HSE06's valence-band top lies 0.50 eV below r²SCAN's, and its conduction-band bottom 0.13 eV above r²SCAN's, whose gap is 3.38 eV with the supercell's settings. Unless it is said below, a deep level stays put while those edges move, so its depth changes by that edge's shift.", "The defect's levels aren't settled, since at a charge of −3 the whole cell rearranged. Started from the same rearrangement, the perfect supercell gains nothing that matters in PBEsol, so the rearrangement is the defect's own, and reaches too far for this cell.", "The study goes on without counting those runs of the defect, so none of the numbers below is settled. That leaves no calculated state at a charge of −3, though one there may be stable. It may lie far lower, so any formation energy below may be far too high, and any charge beyond those that were calculated is a guess. As the Fermi level rises through the gap, the defect's charge goes from +2 to +1, then 0, then −1. (+2/+1) lies 0.23 eV above the valence-band top and 3.79 eV below the conduction-band bottom. (+1/0) lies 1.94 eV above the valence-band top and 2.07 eV below the conduction-band bottom. (0/−1) lies 3.14 eV above the valence-band top and 0.88 eV below the conduction-band bottom.", "At a charge of +1, it has 4 N at 1.94 Å, where Li had 4 N at 2.11 to 2.14 Å. At a charge of 0, with one unpaired electron and 89% of the atoms' spin on one Ni, it has 4 N at 2.07 to 2.10 Å, where Li had 4 N at 2.11 to 2.14 Å. At a charge of +2, with one unpaired electron and 59% of the atoms' spin on one Ni, it has 4 N at 1.91 Å, where Li had 4 N at 2.11 to 2.14 Å. At a charge of −1, it has 2 N at 1.91 Å and 2 C at 1.93 to 1.95 Å, where Li had 4 N at 2.11 to 2.14 Å (of which 2 N are now 3.33 to 3.42 Å away), and lies 1.3 Å off the site.", "Formation energy, not settled: 1.71 eV with the Fermi level in mid-gap (−0.46 eV at the valence-band top and 0.83 eV at the conduction-band bottom), under the conditions of growth that favour the defect most, with chemical potentials, counted from the elements at 0 K, of 0.00 eV for Ni and −0.86 eV for Li, in equilibrium with N₂ gas at 1000 K and 1 bar, elemental Ni, solid Cs₂CN₂ from the Materials Project, solid Li₂CN₂ from the Materials Project and solid CsC₈ from the Materials Project. Where the energy is below zero, the defect would form until it had moved the Fermi level. These energies put the crystal 51 meV per atom above its competing phases of other formulas, so it is taken as level with them, which narrows the chemical potentials' range or fixes them.", "At a charge of +1 the defect can capture an electron from the conduction-band bottom, which frees 2.07 eV. Its luminescence isn't settled, since its levels aren't, so these numbers are only for information. The atoms then move, by 5.0 amu^½ Å in mass-weighted distance, and give 1.09 eV to phonons, so the emission peaks at 0.98 eV. Of that relaxation, 0.49 eV is the correction for the cell's size, mostly for the ions' polarisation beyond it. The motion and its forces are only those within the cell. By the forces that set off that motion, the phonons' mean energy is 85 meV, and so the Huang–Rhys factor is 13. That makes the band 0.72 eV wide at half its height in the cold, and 0.74 eV at 300 K. The two states' parabolas cross 0.22 eV up, which is the classical barrier to capture without light. Any error in HSE06's gap passes into these energies.", "At a charge of −2 and −3 at least one starting structure didn't settle, or rearranged the whole cell, and is left out. Where Ni has a partly filled d or f shell, its levels are less sure, since r²SCAN misplaces such a shell. At a charge of +3 a state with two unpaired electrons lay lowest in PBEsol, but had some of its charge in a band. So the one that was kept, with no unpaired electrons, may be an excited state, and that charge more stable than it seems. That near the valence-band top, and at so high a charge, (+2/+1) may not lie in the gap at all, given the error of the correction for the cell's size.", "These further numbers aren't settled. A state at a charge of −3 isn't counted, since the whole cell rearranged. If it is counted, then by r²SCAN's own states, at +3, +2, +1, 0, −1, −2 and −3, the uncounted state at a charge of −3 misses being stable by 1.53 eV. A carrier in a wide orbital is counted from its band edge there, and moves with it from r²SCAN to HSE06. The energy of so spread an electron depends on the cell. At its one k-point, the perfect crystal's lowest empty level lies 0.46 eV above the conduction-band bottom."]}, "run_times": {"this_property": ["Our DFT code, r²SCAN single point (10 atoms, 60 k-points): 9 s on 4 vCPUs (Intel Xeon).", "Our DFT code, HSE06 single point with band energies (10 atoms, 36 k-points, bands at 5 k-points): 46 s on 16 vCPUs (Intel Xeon).", "Our DFT code, r²SCAN single point with band energies (10 atoms, 126 k-points, bands at 4 k-points): 10 s on 4 vCPUs (Intel Xeon).", "Our DFT code, r²SCAN DFPT Γ-point phonons, permittivity and Born charges with their ground state (10 atoms, 60 k-points, further k-points of its own for the field's response): 19 s on 16 vCPUs (Intel Xeon).", "pydefect, finite-size charge corrections, 35 runs: 2 to 4 s each on 4 vCPUs, summing to 1.7 min.", "Its runs, timed or not, include those on the perfect crystal, and any on an element, but not those behind its hull of competing phases."]}}